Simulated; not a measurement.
{"fragment": "CCHC(CC)CHCHCC", "formula": "C9H3", "covered_by": "O*, 10 in the cell, or 9.8 a nm²", "face": "Ru(0001)", "about": "Part of a network of reactions for the thermal atomic layer deposition of Ru on itself. The slab was cut from the crystal at rev-vdW-DF2's lattice (a = 2.711, c = 4.276 Å), and is 6.4 Å thick, with its lowest 50% of atoms held. In rev-vdW-DF2's tests of this slab with Cl, CO and an adatom, a finer k-mesh than the energies' moved an energy of adsorption by up to 0.01 eV (0.5%), a wider cell (where the site was the same) by 0.01 eV (0.6%), and more held layers by 0.07 eV (3.3%), where the percentages are of those energies' mean size.", "method": "Plane-wave PAW DFT in our DFT code. rev-vdW-DF2 made the structures and vibrations, from starts that learned potentials proposed, and r²SCAN+rVV10, optB88-vdW and RPBE are single points on those structures. optB88-vdW is close kin to rev-vdW-DF2, so their agreement shows little. RPBE has no dispersion, so it binds large fragments too weakly, to the slab and to each other. A star marks what is adsorbed. Energies are electronic, with no zero-point energy unless they say so. PET-MAD ran with D3 dispersion. The slab is Ru64, with its lowest 32 atoms held, in a cell of 1.02 nm² by 25 Å, with a dipole correction. Its k-mesh is 2×2 shifted for structures and 3×3 shifted for energies, which are extrapolated from a Gaussian smearing of 0.2 eV. Each energy had a search for lower electronic states. rev-vdW-DF2's also tested for a magnet, and the other methods have spin only where it found one. In a bond or a structure the slab's atoms are marked (s) and the layer's (l), and z is from the slab's highest atom under the layer alone. Atoms count as bonded within 1.22 times the sum of their covalent radii plus 0.1 Å, and hollows of different stacking aren't told apart. Wavenumbers are with the slab held still, so by the reduced mass the stretch of a bond to one of its atoms is too low, by up to about half where that atom is much the lighter. The layer is held still too, so the stretch of a heavy atom's bond to one of its light atoms can be several times too low. The layer's copies are spectators, and whatever the equation names is added to them. Every structure has that same count, which stay whole on the slab but are arranged anew, and its energy is taken against the layer alone, as its own search arranged it, which needn't be the lowest way. What is added can squeeze the spectators into the rest of a small cell, which can cost more than on a wide face at this coverage. Only a metal atom that is added, bare or in a complex, may bond to spectators, and not if one of its ligands is their like. Any other bond to one counts as another species, and so as another step. Whether such a layer would form, or last at a process's temperature, isn't tested here.", "the_layer_alone_in_rev-vdW-DF2": {"copies_by_their_bonds": {"O to 3 Ru": 10}}, "known_errors": ["Against 9 binding energies of H, O and small molecules on Ru, Rh and Ir, derived from measurements, the mean absolute error was 0.33 eV (29% of the mean size) in rev-vdW-DF2, 0.49 (43%) in r²SCAN+rVV10, 0.33 (29%) in optB88-vdW and 0.29 (25%) in RPBE. In rev-vdW-DF2, all of them were too strong. RPBE's error is mostly that of NH₃ and two alkanes, which it binds too weakly or not at all. In rev-vdW-DF2, 7 differences between them of over 0.2 eV (0.61 on average) were 25% off, and 100% had the right sign. So rev-vdW-DF2 missed our pass mark (0.2 eV and 25%, with differences under 50% off and 85% right in sign). Trends between faces are barely tested. No measured case had a halogen, a precursor or a large ligand, or was on Mo or a compound.", "That check is of clean faces. Among spectators only two values were checked, water's binding among O on Ru and CO's barrier to burning among O on Rh (with 0.44 of a layer, against the measured 0.5), and the mean absolute error was 0.18 eV (20% of the mean size) in rev-vdW-DF2, 0.33 (37%) in r²SCAN+rVV10, 0.18 (21%) in optB88-vdW and 0.27 (30%) in RPBE. These are too few for a pass.", "A lower arrangement may exist. A fragment that is no step's reactant has seldom had such a start.", "Of 161 random states and tops on covered faces, a search twice as long from another seed found one lower by over 0.1 eV for 29 (18%), by 1.12 eV at most, and only a higher one for 25. It found one for 1 of the 2 that had none.", "In 14 random cases with no spin in the narrower cells, VASP's r²SCAN+rVV10 gave the saddles' heights over their two ends within 0.008 eV of this program's on average (1.0% of their mean size), and 0.04 eV at worst."], "search": "The learned potential PET-MAD relaxed 56 starts, and then 32 changes to the lowest. One more had DFT's state on the clean face, held while the spectators settled. Some were set aside, as it broke up (10 starts); a spectator rose out of contact with the slab (8 starts); it bonded to a spectator (2 starts); two spectators came within bonding distance (1 start). Another learned potential relaxed the lowest again. DFT relaxed 6 of the proposed structures.", "reaction": "9 CH4(g) → CCHC(CC)CHCHCC* + 16.5 H2(g)", "its_energy_eV": {"covered": {"rev-vdW-DF2": 13.94, "r²SCAN+rVV10": 15.11, "optB88-vdW": 14.13, "RPBE": 17.24, "range": "3.30 eV, 22% of their mean size (1.17 eV without RPBE)", "signs": "agree"}, "clean": {"rev-vdW-DF2": 9.86, "r²SCAN+rVV10": 10.95, "optB88-vdW": 10.2, "RPBE": 13.08}}, "rise_from_the_clean_face_eV": {"rev-vdW-DF2": 4.08, "r²SCAN+rVV10": 4.16, "optB88-vdW": 3.93, "RPBE": 4.15, "range": "0.23 eV, 6% of their mean size (0.23 eV without RPBE)", "signs": "agree"}, "in_rev-vdW-DF2": {"bonded": "C to 3 Ru (×3); C to 2 Ru (×2)", "bonded_on_the_clean_face": "C to 3 Ru (×5); C to 1 Ru (×4)", "bonds_to_the_slab_Å": {"C1–Ru(s)": [1.95, 2.04, 2.05], "C2–Ru(s)": [2.31, 2.34], "C8–Ru(s)": [2.13, 2.24], "C9–Ru(s)": [2.01, 2.05, 2.11], "C12–Ru(s)": [1.97, 2.0, 2.06]}, "own_bonds_Å": {"C1–C2": 1.33, "C2–C3": 1.43, "C3–C5": 1.36, "C5–C7": 1.45, "C7–C8": 1.45, "C8–C9": 1.39, "C7–C10": 1.38, "C10–C12": 1.42}, "bader_charge_e": -1.2, "bader_charges_e": {"C1": -0.37, "C2": -0.19, "C3": 0.05, "C5": 0.01, "C7": 0.05, "C8": -0.23, "C9": -0.4, "C10": 0.03, "C12": -0.38}, "work_function_eV": {"the_layer_alone": 6.38, "with_it": 5.03}, "wavenumbers_cm-1": "120 185 207 240 250 308 342 378 442 460 511 516 524 556 561 605 640 693 720 750 811 838 916 946 1123 1153 1205 1264 1344 1373 1443 1525 1621 3046 3076 3086", "to_the_nearest_spectators_Å": ["C1–O(l) 2.67", "C12–O(l) 2.68", "C1–O(l) 2.70"], "structure_Å": "C1 0.00 0.00 1.27; C2 -1.03 0.57 1.88; C3 -1.47 0.81 3.22; H4 -0.67 0.73 3.96; C5 -2.75 0.96 3.66; H6 -2.94 0.93 4.73; C7 -3.86 1.04 2.73; C8 -3.77 1.98 1.63; C9 -2.96 3.06 1.27; C10 -4.84 0.07 2.60; H11 -4.98 -0.74 3.32; C12 -5.38 0.03 1.28; Ru(s) -1.44 -0.71 0.00; Ru(s) 1.34 -0.78 0.09; Ru(s) -0.11 1.57 -0.02; Ru(s) -5.35 1.60 0.09; Ru(s) -2.75 1.55 -0.19; Ru(s) -4.10 3.94 -0.14; Ru(s) -1.53 3.87 0.05; Ru(s) -6.77 -0.76 0.08; Ru(s) -4.09 -0.79 -0.10; O(l) 1.27 2.35 1.19; O(l) -4.09 -2.32 1.20; O(l) -1.40 -2.30 1.18"}, "doubts": ["Some of these results are doubtful; see the notes after them."], "notes_on_the_results": {"doubts": ["In rev-vdW-DF2 1 of 6 starts of CCHC(CC)CHCHCC* didn't stay as they were. The lowest of those became cyclo[C(C)C(C)C(CHC)CHCH]*, 1.44 eV below the given state, which may be short-lived."]}, "run_times": ["a search for a fragment's layers with the learned potential PET-MAD (82 atoms): 707 s on 16 vCPUs (AMD EPYC).", "anneals by molecular dynamics, and relaxations with a learned potential, and not DFT (74 atoms): 107 s on one shared H100.", "relaxations with a learned potential, and not DFT, 2 runs (74 to 86 atoms): 1 to 2 s each on one shared H100.", "rev-vdW-DF2 relaxation of a slab in our DFT code, 11 runs (74 to 86 atoms): 36 to 509 s each on 16 vCPUs (AMD EPYC, Intel Xeon).", "rev-vdW-DF2 single point on a slab in our DFT code, with a search for lower electronic states, 5 runs (74 to 86 atoms): 19 to 354 s each on 16 vCPUs (AMD EPYC).", "a search for a fragment's poses with the learned potential PET-MAD (76 atoms): 431 s on 16 vCPUs (AMD EPYC).", "a search for a fragment's poses among spectators with the learned potential PET-MAD (86 atoms): 339 s on 16 vCPUs (Intel Xeon).", "a search for spectators' places around a held fragment with the learned potential PET-MAD (86 atoms): 111 s on 16 vCPUs (Intel Xeon).", "r²SCAN+rVV10 single point on a slab in our DFT code, with a search for lower electronic states, 2 runs (74 to 86 atoms): 116 to 229 s each on 16 vCPUs (AMD EPYC).", "optB88-vdW single point on a slab in our DFT code, with a search for lower electronic states, 2 runs (74 to 86 atoms): 38 to 73 s each on 16 vCPUs (AMD EPYC, Intel Xeon).", "RPBE single point on a slab in our DFT code, with a search for lower electronic states, 2 runs (74 to 86 atoms): 33 to 58 s each on 16 vCPUs (AMD EPYC).", "rev-vdW-DF2 force constants of an adsorbate by finite differences in our DFT code, 2 runs (86 atoms): 601 to 800 s each on 16 vCPUs (AMD EPYC)."]}